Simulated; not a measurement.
{"formula": "Nb2Se9", "space_group": "P-1", "property": "doping limits", "method": {"name": "r²SCAN+rVV10 supercells of the charged native defects, at one k-point, corrected for their size, and set against HSE06's band edges", "program": "VASP 6.6.1, with our DFT code for the band edges and the permittivity, and pydefect 0.10.1 for the correction", "known_error": "Where two crystals' limits differed by 0.75 eV or more, the one with the lower value had reached the higher measured carrier density in 26 of 26 p-type pairs, mostly against three oxides, and 36 of 47 n-type ones, and in wide gaps the limits can be too hopeful by 0.7 eV or more."}, "notes": ["A limit is the Fermi level at which the first of these native defects costs nothing, and says nothing of whether a dopant dissolves or is shallow."], "caution": "The crystal's structure or ground state is in some doubt; see the notes after the results.", "values": {"host_band_gap_eV": 1.48, "p_type_limit_above_valence_band_eV": -0.14, "n_type_limit_below_conduction_band_eV": null, "growth_for_these_limits": "the best for each doping"}, "structure": {"cell": {"a": 8.213, "b": 8.351, "c": 8.464, "alpha": 98.83, "beta": 94.66, "gamma": 91.96}, "sites": [["Nb", "2i", 0.0838, 0.1375, 0.1023], ["Nb", "2i", 0.4109, 0.4022, 0.3626], ["Se", "2i", 0.0515, 0.5936, 0.7793], ["Se", "2i", 0.0759, 0.8405, 0.1747], ["Se", "2i", 0.1089, 0.2878, 0.4146], ["Se", "2i", 0.1666, 0.0258, 0.8104], ["Se", "2i", 0.2303, 0.4265, 0.0884], ["Se", "2i", 0.311, 0.6824, 0.5046], ["Se", "2i", 0.4046, 0.0954, 0.1913], ["Se", "2i", 0.4646, 0.3039, 0.6445], ["Se", "2i", 0.4734, 0.6889, 0.917]], "relaxed_in": "r²SCAN+rVV10", "starting_structure": "a calculated one from the Materials Project"}, "ground_state": {"method": "r²SCAN+rVV10", "program": "our DFT code", "energy_above_hull_meV_per_atom": 0, "magnetic_order": "none"}, "notes_on_the_results": {"notes": ["The limits are from vacancies of Nb and Se; the vacancies of whole Se₅ and Se₂ groups; interstitial Nb and Se; the antisites Nb on Se and Se on Nb. Of the sites of Se, only three were calculated. Net charges are in brackets, with any spin. The elements' usual charges are no guide here, so each is taken with its electrons paired at growing charges of both signs, up to one that is too great for it, and beyond 4 only as far as its ions' full charges lead. Unpaired electrons are tried where one of those states has a level for them. A listed state needn't be the defect's stable one anywhere in the gap, and at a high charge may include carriers that the host traps beside it. A defect that rebuilds its bonds in a way that wasn't calculated may cost less, which would make a limit too hopeful. No group was calculated as an interstitial. The supercell has 66 atoms, and its images lie 11.9 Å apart. There, at one mean-value k-point, away from Γ, VASP relaxed 163 defect structures with PBEsol, and then, with r²SCAN+rVV10, each defect's best at each charge that it held. A relaxation stops, often at its first step in the second functional, once it is predicted to gain under 4 meV more in the first or 8 meV in the second, and that gain is counted. One that runs out of steps may have up to 50 meV left. The size correction (after Kumagai and Oba) uses a static permittivity of 7 to 22 by axis.", "Aligned by the mean electrostatic potential, HSE06's valence-band top lies 0.30 eV below r²SCAN+rVV10's, and its conduction-band bottom 0.30 eV above r²SCAN+rVV10's, whose gap is 0.89 eV with the supercell's settings. The chemical potentials are bounded by the crystal's competing phases, calculated in our DFT code with r²SCAN+rVV10 at 0 K. Any lower form of its own formula is ignored.", "p-type limit: −0.14 eV, counted from the valence-band top into the gap, and so inside the band. Only with the Fermi level there would the Se vacancy (2+) cost nothing. By HSE06's edges that is too near the edge to tell whether p-type doping is hindered. This is in the growth that favours p-type doping most, with chemical potentials, counted from the elements at 0 K, of −3.24 eV for Nb and 0.00 eV for Se, in equilibrium with elemental Se.", "In that growth, with the Fermi level at the valence-band top, the formation energies, in the order in which the donors would pin it, are 0.28 eV for the Se vacancy (2+), 0.29 eV for the Se vacancy (+, spin 1/2), 0.69 eV for interstitial Se (2+), 0.81 eV for interstitial Se (+, spin 1/2), 3.15 eV for interstitial Nb (3+), 1.63 eV for Se on Nb (+), 1.78 eV for the Nb vacancy (+), 3.88 eV for the Se₂ vacancy (2+), 7.86 eV for the Se₅ vacancy (4+), 4.85 eV for the Se₅ vacancy (2+), 7.61 eV for the Se₅ vacancy (3+, spin 1/2), 3.30 eV for interstitial Nb (+), 3.70 eV for Nb on Se (+), 3.79 eV for the Se₂ vacancy (+, spin 1/2) and 5.98 eV for the Se₅ vacancy (+, spin 1/2). Where a defect costs more at a greater charge, by these energies it never takes that charge with the Fermi level in the gap. For a lower form of Nb on Se (+) there is only a rough estimate from PBEsol, by which it would pin the Fermi level later. Around the Se vacancy (2+), its 2 nearest Se (at first 2.66 Å away) move about 0.6 Å inwards, and its 2 nearest Nb (at first 2.69 Å away) move about 0.05 Å inwards.", "n-type limit: not settled, since the whole cell rearranged around the Se vacancy (4−), the Se₂ vacancy (4−), one form of interstitial Se (4−) and one form of Se on Nb (5−, spin 1), which might pin first. The structures that did settle put it at 0.07 eV or more, counted from the conduction-band bottom into the gap. With the Fermi level at that value, the Se vacancy (2−) costs nothing. This is in the same growth.", "In that growth, with the Fermi level at the conduction-band bottom, the formation energies, in the order in which the acceptors would pin it, are −0.14 eV for the Se vacancy (2−), −0.20 eV for the Nb vacancy (5−), −0.02 eV for interstitial Se (4−), 0.26 eV for the Nb vacancy (6−, spin 1/2), 0.50 eV for Se on Nb (5−, spin 1), 0.31 eV for the Nb vacancy (3−), 0.26 eV for interstitial Se (2−), 0.29 eV for the Nb vacancy (2−, spin 1/2), 0.48 eV for Se on Nb (3−), 1.13 eV for Se on Nb (7−), 1.26 eV for Se on Nb (4−, spin 1/2), 2.12 eV for Nb on Se (4−, spin 1/2), 1.63 eV for interstitial Nb (3−), 0.64 eV for the Nb vacancy (−), 1.30 eV for the Se₂ vacancy (2−), 1.99 eV for Nb on Se (3−), 2.12 eV for Nb on Se (2−, spin 1/2), 2.40 eV for interstitial Nb (2−, spin 1/2), 1.30 eV for Se on Nb (−), 7.01 eV for the Se₅ vacancy (5−, spin 1/2), 6.94 eV for the Se₅ vacancy (4−), 2.45 eV for Nb on Se (−) and 3.43 eV for interstitial Nb (−). Where a defect costs more at a greater charge, by these energies it never takes that charge with the Fermi level in the gap. For the Se₅ vacancy (2−) and a lower form of interstitial Nb (−) there is only a rough estimate from PBEsol, by which each would pin the Fermi level later. Around the Se vacancy (2−), one Se atom nearby moves 1.1 Å, to lie between two empty sites, and then has 1 Se at 2.36 Å and 1 Nb at 2.61 Å, while one other Se atom moves 0.7 Å towards the site.", "The Nb vacancy (3+), the Nb vacancy (2+), the Se vacancy (4+), the Se vacancy (3+), the Se₅ vacancy (6+), the Se₅ vacancy (5+), the Se₂ vacancy (4+), the Se₂ vacancy (3+), interstitial Nb (5+), interstitial Nb (2+), interstitial Nb (4+), interstitial Se (4+), interstitial Se (3+), Nb on Se (3+), Nb on Se (2+), Se on Nb (3+), Se on Nb (2+), interstitial Nb (4−), interstitial Se (−) and Se on Nb (6−) are left out, since each doesn't hold that charge here, and takes electrons from the valence band or from distant atoms. Whether a defect holds a charge was tested only in PBEsol or r²SCAN, so a state that is left out might be held with the Fermi level between r²SCAN's band edge and HSE06's. The p-type limit lies beyond r²SCAN's own band edge, so such a state could pin the Fermi level sooner. A hole or an electron in a wide orbital that is made of a band's own states is taken to move with that band's edge from r²SCAN to HSE06. The formation energies above include that change, which is 0.59 eV for the Nb vacancy (+), 0.59 eV for interstitial Nb (+), 0.59 eV for Nb on Se (+), 0.30 eV for interstitial Nb (2−, spin 1/2) and 0.30 eV for Se on Nb (4−, spin 1/2).", "The remaining notes are on the crystal's structure and ground state.", "At its size, the gap in r²SCAN+rVV10 is typically 20 to 40% too narrow, by our tests, and can be under half the real one."]}, "run_times": {"this_property": ["Our DFT code, r²SCAN single point, 2 runs (22 atoms): 9 s (3×3×3 k-mesh) and 18 s (80 k-points) on 16 vCPUs (AMD EPYC).", "Our DFT code, r²SCAN single point with band energies, 4 runs (22 atoms): from 10 s (36 k-points, bands at 4 k-points) to 52 s (48 k-points, bands at 151 k-points) on 16 vCPUs (AMD EPYC), summing to 1.9 min.", "Our DFT code, HSE06 single point with band energies (22 atoms, 24 k-points, bands at 3 k-points): 6.0 min on 32 vCPUs (AMD EPYC).", "Our DFT code, r²SCAN DFPT Γ-point phonons, permittivity and Born charges with their ground state (22 atoms, 48 k-points, further k-points of its own for the field's response): 6.9 min on 16 vCPUs (AMD EPYC).", "pydefect, finite-size charge corrections, 207 runs: 2 to 4 s each on 4 vCPUs (AMD EPYC), summing to 8.1 min.", "Its runs, timed or not, include those on the perfect crystal, and any on an element, but not those behind its hull of competing phases."]}}